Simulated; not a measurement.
{"formula": "MoCoPt6", "space_group": "C2/m", "property": "orbital make-up of the electronic states", "method": {"name": "r²SCAN, with Löwdin's projections of the states", "program": "our DFT code", "known_error": "In our tests on 61 crystals, our DFT code and VASP agreed within 0.05 eV on a centre and 1 point on a share nine times in ten, but another choice of orbitals often changes a share by 10 to 60% of itself, and typically moves a centre by 0.1 eV, or by 0.3 for an early metal's d and 0.7 for a metal's p."}, "notes": ["Our DFT code projects the states on free atoms' orbitals, made orthogonal by Löwdin's method, and our own script averages over energy, so counts and shares are approximate.", "A shell's centre is the mean energy of the middle 80% of its filled states, over all its element's atoms, and its marks are the means around their 10% and 90% points. Its count includes its share of the bonds, so a formally empty shell has one too.", "Energies are from the Fermi level, and states are counted down to −12 eV, or −17 for Mo 4d. A shell may have gaps between its marks, so its centre is a mean and needn't be a level. Weight in a distant band can pull a mark far out, and the centre too.", "Densities of states are of both spins, and are converged to about 5%, except beside narrow peaks and in dips. Those at the Fermi level are averaged over about 0.1 eV, so beside a steep edge they take in its tail.", "The rest of the states lies in shells that aren't named, such as most elements' outer s, or in no orbital, as between the atoms. Most metals' empty p shells aren't projected on, so their neighbours' counts and shares take in part of that weight.", "These states are calculated without spin–orbit coupling, which would split Pt 5d.", "The remaining notes are on the crystal's structure and ground state.", "r²SCAN puts the magnetic metals Cr, Fe and Co too low in energy beside many of their compounds, so one that has been made can seem unstable, most of all where that element is among its competing phases.", "r²SCAN can give a metal moments that are too large, or that the real one lacks, and can choose the wrong order."], "values": {"filled_shells": {"Mo 4d": {"electrons_per_atom": 5.1, "centre_eV": -3.4, "lower_mark_eV": -6.5, "upper_mark_eV": -0.6}, "Co 3d": {"electrons_per_atom": 7.5, "centre_eV": -2.72, "lower_mark_eV": -5.0, "upper_mark_eV": -0.7}, "Pt 5d": {"electrons_per_atom": 8.9, "centre_eV": -3.68, "lower_mark_eV": -6.2, "upper_mark_eV": -0.9}}, "states_at_the_fermi_level_per_eV_per_atom": 0.69, "mean_states_per_eV_per_atom_in_ranges_from_the_fermi_level": {"−1.5 to 0 eV": 1.08, "−0.3 to 0 eV": 0.86, "0 to 0.3 eV": 0.61, "0 to 1.5 eV": 0.82}, "shares_at_the_fermi_level_percent": {"Pt 5d": 62, "Mo 4d": 17, "Co 3d": 9, "the rest": 12}, "states_at_the_fermi_level_per_eV_per_atom_of_its_element": {"Mo 4d": 0.92, "Co 3d": 0.52, "Pt 5d": 0.57}}, "structure": {"cell": {"a": 8.82, "b": 3.875, "c": 7.744, "beta": 116.08}, "sites": [["Mo", "2a", 0, 0, 0], ["Co", "2c", 0, 0, 0.5], ["Pt", "4i", 0.2499, 0, 0.3767], ["Pt", "4i", 0.2501, 0, 0.8744], ["Pt", "4i", 0.4989, 0, 0.7516]], "relaxed_in": "r²SCAN", "starting_structure": "a calculated one from the Alexandria database"}, "ground_state": {"method": "r²SCAN", "program": "our DFT code", "energy_above_hull_meV_per_atom": 18, "magnetic_order": "ferromagnetic"}, "notes_on_the_results": {"notes": ["Within 1.5 eV of the Fermi level the density of states, per eV and atom and averaged over about 0.1 eV, is highest (1.37) at −0.70 eV. Within 1.5 eV of the Fermi level it is lowest (0.54) at +0.55 eV."]}, "run_times": {"this_property": ["Our DFT code, r²SCAN single point with density of states (8 atoms, 11×11×11 k-mesh, 19×19×19 k-mesh for the density of states, spin-polarised): 4.2 min on 16 vCPUs (AMD EPYC)."]}}